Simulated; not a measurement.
{"formula": "Y2MgAg3", "space_group": "P-3m1", "property": "plasma frequency and Fermi velocity", "method": {"name": "r²SCAN", "program": "The DFT code and BoltzTraP2 26.3.1", "known_error": "In our tests on 28 metals, its plasma frequencies missed the measured ones by 13% in the median and were mostly too high, most of all in the magnets Fe and FeSn, at 1.7 and 2.6 times the measured."}, "notes": ["BoltzTraP2 interpolated the bands from 1593 irreducible k-points. The sums over the Fermi surface are at 300 K, without spin–orbit coupling. The plasma frequency is Drude's, unscreened. All electrons are taken to have one mean free path λ, which isn't calculated. Correlations that make electrons heavier are left out."], "structure": {"cell": {"a": 4.997, "c": 12.26}, "sites": [["Y", "1a", 0, 0, 0], ["Y", "1b", 0, 0, 0.5], ["Y", "2d", "1/3", "2/3", 0.1785], ["Mg", "2d", "1/3", "2/3", 0.6643], ["Ag", "2c", 0, 0, 0.2537], ["Ag", "2d", "1/3", "2/3", 0.4242], ["Ag", "2d", "1/3", "2/3", 0.9163]], "relaxed_in": "r²SCAN", "starting_structure": "a calculated one from the Alexandria database"}, "values": {"plasma_frequency_eV": 3.45, "rms_fermi_velocity_1e5_m_per_s": 4.02, "resistivity_times_mean_free_path_1e-16_ohm_m2": 18.2, "lowest_plasma_frequency_eV": 3.38, "highest_plasma_frequency_eV": 3.58, "resistivity_times_mean_free_path_along_best_axis_1e-16_ohm_m2": 17.3, "resistivity_times_mean_free_path_along_worst_axis_1e-16_ohm_m2": 18.7}, "ground_state": {"method": "r²SCAN", "program": "dft", "energy_above_hull_meV_per_atom": 13, "magnetic_order": "none"}, "notes_on_the_results": {"notes": ["The plasma frequency is 3.38 eV in the ab plane and 3.58 along c, with a root mean square of 3.45. On their own k-mesh, these sums have 0.62 states per eV and atom at the Fermi level.", "The resistivity times λ is 18.7 × 10⁻¹⁶ Ω m² in the ab plane and 17.3 along c, with a harmonic mean of 18.2."]}, "run_times": {"this_property": ["r²SCAN single point with band energies, 10 runs (12 atoms, 243 k-points): from 11 s (bands at 96 k-points) to 32 s (bands at 796 k-points) on 16 vCPUs (AMD EPYC), summing to 3.6 min.", "BoltzTraP2, band interpolation and Boltzmann transport, 5 runs (12 atoms, 7 bands): from 3 s (50 irreducible k-points) to 15 s (1,593 irreducible k-points) on 4 vCPUs (AMD EPYC), summing to 31 s.", "Together these used 60 vCPU-minutes."]}}